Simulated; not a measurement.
{"formula": "Hf5Si4", "space_group": "P4_12_12", "property": "surface energy and work function", "of": {"face": "(1 1 0)", "termination": "Hf5Si4, with 2 Si at 0.48 Å beneath it as cut"}, "method": {"name": "r²SCAN on a slab", "program": "dft", "known_error": "In our r²SCAN tests, work functions were 0.2 eV too low on average and up to 0.7 (37 faces of 16 crystals), and five elements' mean surface energies within 21% of measurement; compounds' are untested."}, "notes": ["The surface stress is rough: in our test on one face of a metal, it went from 0.8 to 1.9 N/m with the mesh and the thickness.", "The cut breaks 25.0 Hf–Si (2.64 to 2.99 Å), 15.7 Hf–Hf (3.07 to 3.69 Å) and 3.1 Si–Si (2.49 Å) bonds per nm², for the two new faces together.", "The slab is bare and stoichiometric. A learned potential (PET-OMat) chose its cut and starting positions, from which r²SCAN relaxed it. A reconstruction may have been missed, and no other thickness was tried.", "The values leave out spin–orbit coupling."], "caution": "The crystal's structure or ground state is in some doubt; see the notes after the results.", "values": {"surface_energy_J_per_m2": 1.97, "work_function_eV": 4.42, "tensile_surface_stress_averaged_over_directions_N_per_m": 1.4, "outer_atoms_move_out_from_slab_middle_A": {"Hf": {"least": -0.35, "greatest": -0.02}, "Si": 0.12}}, "structure": {"cell": {"a": 7.036, "c": 12.838}, "sites": [["Hf", "4a", 0.1745, 0.1745, 0], ["Hf", "8b", 0.0007, 0.8533, 0.1235], ["Hf", "8b", 0.002, 0.6524, 0.7165], ["Si", "8b", 0.0484, 0.3016, 0.8132], ["Si", "8b", 0.1464, 0.7958, 0.9271]], "relaxed_in": "r²SCAN", "starting_structure": "a calculated one from the Materials Project", "slab": {"atoms": 108, "thickness_A": 14.9, "surface_cell": {"a": 9.95, "b": 12.84, "gamma": 90.0}}}, "ground_state": {"method": "r²SCAN", "program": "dft", "energy_above_hull_meV_per_atom": 6, "magnetic_order": "none"}, "notes_on_the_results": {"notes": ["Another cut of this face gives 2.09 J/m².", "The remaining notes are on the crystal's structure and ground state.", "Learned potentials relaxed some other structures of this formula and put them higher, and DFT didn't calculate them, so one may still be lower."]}, "run_times": {"this_property": ["The learned potential PET-OMat, first guess at the structure, which DFT may not use (36 atoms): 8 s on 4 vCPUs (Intel Xeon).", "The learned potential PET-OMat, screening and relaxations of candidate slabs, 3 runs (at most 112 atoms): from 48 s (1 face) to 3.4 min (8 faces) on 16 vCPUs, summing to 5.4 min.", "r²SCAN relaxation in a fixed cell, 2 runs (108 atoms, 12 k-points, cell with vacuum, 5 steps): 2.8 to 6.3 min each on 16 vCPUs (AMD EPYC).", "r²SCAN single point, 4 runs: from 95 s (36 atoms, 384 k-points) to 9.8 min (108 atoms, 30 k-points, cell with vacuum) on 16 vCPUs (AMD EPYC), summing to 22 min.", "r²SCAN single point (36 atoms, 400 k-points): 8 s on one H100 GPU.", "r²SCAN relaxation in a fixed cell, 3 runs (cell with vacuum): from 2.6 min (36 atoms, 36 k-points, 5 steps) to 3.6 min (72 atoms, 18 k-points, 5 steps) on 16 vCPUs, summing to 8.9 min.", "r²SCAN single point, 4 runs: from 2.1 min (36 atoms, 64 k-points, cell with vacuum) to 10 min (72 atoms, 32 k-points, cell with vacuum) on 16 vCPUs, summing to 22 min.", "Together these used 18 vCPU-hours and 8 s of an H100.", "These runs were for 5 cuts of its faces together."]}}